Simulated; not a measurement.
{"formula": "LaB3O6", "space_group": "C2/c", "property": "point defect", "of": {"defect": "La vacancy"}, "method": {"name": "r²SCAN supercell at one k-point, searched from several starting structures in PBEsol, corrected for its size, and set against HSE06's band edges", "program": "VASP 6.6.1, with our DFT code for the band edges and the permittivity, and pydefect 0.10.1 for the correction", "known_error": "This sort of defect wasn't checked systematically, but donors' levels deeper than 0.1 eV were 0.4 eV from measured ones on average, and anion vacancies' 0.6 eV; formation energies were 0.5 eV off for Schottky and Frenkel pairs, nearly all in halides, and a like calculation of neutral oxygen vacancies was 0.8 eV off."}, "notes": ["Charges from +3 to −3 were calculated, in a supercell of 80 atoms whose images lie 9.9 Å apart. There, at one mean-value k-point, away from Γ, VASP relaxed 67 defect structures with PBEsol, and then, with r²SCAN, the best at each charge that the defect held. A relaxation stops, often at its first step in the second functional, once it is predicted to gain under 4 meV more in the first or 8 meV in the second, and that gain is counted. One that runs out of steps may have up to 50 meV left. The size correction (after Kumagai and Oba) uses a static permittivity of 8.1 to 9.5 by axis.", "Each charge's spin was chosen at a k-point that splits degenerate levels, and in PBEsol unless another came close there, so a higher one may be the true one. Only the nearest neighbours are listed, so longer bonds may be left out.", "The remaining notes are on the crystal's structure and ground state.", "The gap in r²SCAN is typically 20 to 30% too narrow, by our tests."], "caution": "Some of these results are doubtful; see the notes after them.", "values": {"stable_charges": null, "transition_levels": null, "formation_energy_with_fermi_level_at_valence_band_top_eV": null, "formation_energy_with_fermi_level_in_mid_gap_eV": null}, "structure": {"cell": {"a": 9.943, "b": 8.177, "c": 6.515, "beta": 127.09}, "sites": [["La", "4e", 0, 0.1994, 0.25], ["B", "4e", 0, 0.7784, 0.25], ["B", "8f", 0.2264, 0.4304, 0.08], ["O", "8f", 0.1029, 0.3123, 0.9893], ["O", "8f", 0.1062, 0.1142, 0.7163], ["O", "8f", 0.2012, 0.4162, 0.4957]], "relaxed_in": "r²SCAN", "starting_structure": "a measured one from the Crystallography Open Database"}, "ground_state": {"method": "r²SCAN", "program": "our DFT code", "energy_above_hull_meV_per_atom": 7, "magnetic_order": "none"}, "notes_on_the_results": {"notes": ["The band edges are HSE06's, by our DFT code, 7.4 eV apart. Aligned by the mean electrostatic potential, HSE06's valence-band top lies 0.85 eV below r²SCAN's, and its conduction-band bottom 1.03 eV above r²SCAN's, whose gap is 5.52 eV with the supercell's settings. Unless it is said below, a deep level stays put while those edges move, so its depth changes by that edge's shift.", "The defect's levels aren't settled, since at a charge of +2 a run didn't finish or didn't settle.", "The study goes on without counting those runs of the defect, so none of the numbers below is settled. As the Fermi level rises through the gap, the defect's charge goes from +1 to 0, then −1, then −2, then −3. (+1/0) lies 1.02 eV above the valence-band top and 6.38 eV below the conduction-band bottom. (0/−1) lies 1.85 eV above the valence-band top and 5.54 eV below the conduction-band bottom. (−1/−2) lies 1.91 eV above the valence-band top and 5.48 eV below the conduction-band bottom. (−2/−3) lies 2.02 eV above the valence-band top and 5.38 eV below the conduction-band bottom.", "At a charge of −3, its 10 nearest O (at first 2.42 to 2.83 Å away) move about 0.15 Å outwards. At a charge of −2, with one unpaired electron and 76% of the atoms' spin on three O, its 10 nearest O (at first 2.42 to 2.83 Å away) move by up to 0.4 Å outwards. At a charge of −1, one O atom nearby moves 1.1 Å, and then has 1 B at 1.41 Å and 1 O at 1.48 Å, while 3 other O atoms move 0.7 to 1.0 Å. At a charge of 0, with one unpaired electron and 79% of the atoms' spin on one O, one O atom nearby moves 1.9 Å, and then has 1 O at 1.36 Å. At a charge of +1, with two unpaired electrons and 40% of the atoms' spin on one O, one O atom nearby moves 1.9 Å, and then has 1 O at 1.34 Å.", "Formation energy, not settled: 1.79 eV with the Fermi level in mid-gap (6.09 eV at the valence-band top and −9.30 eV at the conduction-band bottom), under the conditions of growth that favour the defect most, with a chemical potential, counted from the element at 0 K, of −8.50 eV for La, in equilibrium with O₂ gas at 1000 K and 1 bar, solid LaBO₃ from the Materials Project and solid La₄B₁₄O₂₇ from the Materials Project. Under the conditions that favour it least, it costs 4.75 eV more. Where the energy is below zero, the defect would form until it had moved the Fermi level. These energies put the crystal 7 meV per atom above its competing phases of other formulas, which is within the functional's error, so it is taken as level with them, which narrows the chemical potentials' range or fixes them.", "At a charge of −2 the defect can capture an electron from the conduction-band bottom, which frees 5.38 eV. Its luminescence isn't settled, since its levels aren't, so these numbers are only for information. The atoms then move, by 5.9 amu^½ Å in mass-weighted distance, and give 1.51 eV to phonons, so the emission peaks at 3.87 eV. Of that relaxation, 0.43 eV is the correction for the cell's size, mostly for the ions' polarisation beyond it. The motion and its forces are only those within the cell. By the forces that set off that motion, the phonons' mean energy is 77 meV, and so the Huang–Rhys factor is 20. That makes the band 0.81 eV wide at half its height in the cold, and 0.85 eV at 300 K. The two states' parabolas cross 2.5 eV up, which is the classical barrier to capture without light. Any error in HSE06's gap passes into these energies.", "At a charge of +2, +1, 0 and −1 at least one starting structure didn't settle, or rearranged the whole cell, and is left out. At a charge of −1 or above, the vacancy's holes can bond the anions around it in many ways. So further starting structures brought those anions together, or moved one towards the empty site. The most promising new structures, if any, were also relaxed in r²SCAN, and count where it finds them clearly lower. A still lower one isn't ruled out. Much of the conduction-band bottom lies on La, whose 4f levels r²SCAN misplaces, so the defect's levels are less sure than usual. Not every starting structure settled in the search for a distortion that traps a hole at a charge of −3, so a lower state at a charge of −2 may have been missed.", "These further numbers aren't settled. At a charge of −2 the search for a trapped hole found one that is bound by 2.80 eV, but without the hole that structure relaxes in PBEsol to 0.11 eV below the counted one at −3. The distortion that traps the hole costs 1.59 eV, so that its light would peak at 3.00 eV.", "Another form of this crystal is 5 meV per atom lower, so this one may be unstable to a distortion that this supercell can't hold."]}, "run_times": {"this_property": ["Our DFT code, r²SCAN single point (20 atoms, 48 k-points): 12 s on 4 vCPUs (AMD EPYC).", "Our DFT code, HSE06 single point with band energies (20 atoms, 3×3×3 k-mesh, bands at 2 k-points): 50 s on 16 vCPUs (AMD EPYC).", "Our DFT code, r²SCAN single point with band energies (20 atoms, 100 k-points, bands at 4 k-points): 13 s on 4 vCPUs (AMD EPYC).", "Our DFT code, r²SCAN DFPT Γ-point phonons, permittivity and Born charges with their ground state (20 atoms, 48 k-points, further k-points of its own for the field's response): 25 s on 16 vCPUs (AMD EPYC).", "pydefect, finite-size charge corrections, 76 runs: 1 to 6 s each on 4 vCPUs, summing to 3.0 min.", "Its runs, timed or not, include those on the perfect crystal, and any on an element, but not those behind its hull of competing phases."]}}